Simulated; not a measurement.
{"formula": "BaCa2Ag2In2", "space_group": "R-3m", "property": "relaxed structure and formation energy", "method": {"name": "r²SCAN", "program": "dft", "known_error": "On alloys and other crystals with few anions or none in our tests, it missed measured formation enthalpies by 0.05 eV per atom and volumes by 1.5% on average. Its competing phases and elements may have used any of our builds. Put on one zero, their energies agreed within 0.13 meV per atom in nine of ten, but about one magnetic run in fifty ended in another state."}, "notes": ["A learned potential took the relaxation's first steps, and DFT finished it. No distortion of lower symmetry was looked for, except any that an order of spins or orbitals brings, so the crystal may be unstable against one.", "The hull is built from a list of measured and predicted phases of these elements, in the same method. Most of those were relaxed by a learned potential and then loosely by DFT, which in a few left the potential's cell as it was.", "In our tests the cohesive energies of 22 transition metals missed by 0.4 eV per atom on average, and a compound carries its elements' errors in proportion.", "The states at the Fermi level are averaged over about 0.1 eV.", "The formation energy is relative to bcc Ba, fcc Ca, fcc Ag and tetragonal In.", "Our list of phases has no other structure of this formula, so none was compared."], "values": {"formation_energy_eV_per_atom": -0.384, "energy_above_hull_meV_per_atom": 78, "cohesive_energy_eV_per_atom": 2.78, "band_gap_eV": 0.0, "states_at_fermi_level_per_eV_per_atom": 0.93, "unenhanced_sommerfeld_coefficient_mJ_per_K2_per_mol_of_atoms": 2.18, "density_g_per_cm3": 5.03, "volume_Å3_per_atom": 31.25, "magnetic_order": "none", "dimensions_of_bonding": 3, "is_polar": false, "nearest_neighbours_Å": {"Ag–In": 2.83, "Ca–In": 3.2, "Ba–Ag": 3.76}, "neighbours": {"Ba": "6 Ag at 3.76 Å, 6 In at 3.83 Å and 2 Ca at 4.08 Å", "Ca": "4 In (3 at 3.20 and 1 at 3.90 Å), 3 Ag at 3.24 Å, 3 Ca at 3.71 Å and 1 Ba at 4.08 Å", "Ag": "3 In at 2.83 Å, 3 Ca at 3.24 Å and 3 Ba at 3.76 Å", "In": "3 Ag at 2.83 Å, 4 Ca (3 at 3.20 and 1 at 3.90 Å) and 3 Ba at 3.83 Å"}, "lowest_mixture_of_other_formulas": [{"formula": "Ca2Ag2In", "space_group": "C2/c", "share_of_atoms": 0.714, "formation_energy_eV_per_atom": -0.416, "structure_is_by_analogy": true}, {"formula": "BaIn", "space_group": "Cmcm", "share_of_atoms": 0.286, "formation_energy_eV_per_atom": -0.579, "structure_is_from": "the Materials Project"}], "energy_above_that_mixture_meV_per_atom": 78}, "structure": {"cell": {"a": 4.891, "c": 31.678}, "sites": [["Ba", "3a", 0, 0, 0], ["Ca", "6c", 0, 0, 0.1288], ["Ag", "6c", 0, 0, 0.4119], ["In", "6c", 0, 0, 0.2518]], "relaxed_in": "r²SCAN", "before_relaxation": {"source": "a calculated one from the Alexandria database", "space_group": "R-3m", "cell": {"a": 4.963, "c": 30.999}, "sites": [["Ba", "3a", 0, 0, 0], ["Ca", "6c", 0, 0, 0.1293], ["Ag", "6c", 0, 0, 0.4132], ["In", "6c", 0, 0, 0.252]]}}, "notes_on_the_results": {"notes": ["Weak moments appear on a coarse mesh of k-points, but not on the finest."]}, "run_times": {"relaxation_and_ground_state": ["The learned potential PET-MAD, first guess at the structure, which DFT may not use (7 atoms): 13 s on 4 vCPUs (Intel Xeon).", "r²SCAN single point, 7 runs (7 atoms): from 14 s (196 k-points, light settings) to 59 s (400 k-points, spin-polarised) on 4 vCPUs (Intel Xeon), summing to 3.3 min.", "r²SCAN single point, 4 runs (14 atoms, spin-polarised, light settings): from 17 s to 64 s (both of those: 98 k-points) on 16 vCPUs (Intel Xeon), summing to 2.1 min.", "r²SCAN relaxation, 3 runs (7 atoms, spin-polarised): from 22 s (242 k-points, 7 steps) to 32 s (400 k-points, 5 steps) on 16 vCPUs (Intel Xeon), summing to 84 s.", "r²SCAN single point with band energies (7 atoms, 256 k-points, bands at 150 k-points): 16 s on 16 vCPUs (Intel Xeon).", "Together these used 75 vCPU-minutes."]}}